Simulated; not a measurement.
{"property": "segregation of a dopant, solute or vacancy to a planar fault", "host": "Rh", "host_structure": "fcc", "fault": "intrinsic stacking fault on (1 1 1)", "guest": "Mg on a site of Rh", "series": ["Guests on sites of Rh at the intrinsic stacking fault on (1 1 1) in fcc Rh"], "definition": "A segregation energy is that of the cell with the guest at a site, less that with it at the reference, 12.1 Å from the fault's middle. A negative one means that the fault binds the guest.", "method": "r²SCAN, with plane waves and PAW, in a fixed periodic cell of 132 sites, in which the faults lie 24 Å apart and the guest 9.3 Å from its images. The learned potential PET-MAD, which knows no charge, relaxed 15 starts, with the guest or its neighbours pushed off each site. r²SCAN relaxed every atom, from each ideal site, keeping each start's symmetry. The plane waves faded out smoothly about a cutoff of 450 eV, with Gaussian smearing of 0.2 eV, and energies are taken to zero width. It was relaxed on 4×4×1 k-points, and its energy is on 7×7×2. The DFT code's search for lower electronic states ran on each final structure, on the coarser mesh, and included magnetic ones. PBEsol and RPBE repeated the main sites as single points on r²SCAN's structures, at 360 and 360 eV. The structures were scaled by 0.995 for PBEsol and 1.014 for RPBE, which brings the pure host to that functional's own volume. There is no spin–orbit coupling, and no vibration or temperature. Neighbours are listed out to 3.28 Å, or to 1.22 times the nearest one's distance if that is more.", "known_errors": "No segregation energy has been checked directly. The changes that they imply in an intrinsic fault's energy missed their check against four measured alloys of Cu and Ag, with 5 to 10% of solute: all fell, as measured, but the median error was 75% (8 mJ/m²), and the three of Cu fell too far. Wider or longer cells, or denser k-meshes, moved the energies of ten substitutional solutes in nonmagnetic elemental metals by 0.005 eV (5%) on average, and at most by 0.02. Larger cells weren't tried in compounds. A search with three times the starts and no symmetry changed one of 13 cases drawn at random, none of them an interstitial, by over 0.01 eV. That was Ni in TiN, by 0.06, which can leave its site in several directions. A metal's expansion is an estimate, corrected by the finer mesh's stress and a guessed stiffness, and can differ by 0.05 Å from its relaxed structure's.", "segregation_energy_on_the_site_nearest_the_fault's_middle_eV": {"r2SCAN": -0.202, "PBEsol": -0.193, "RPBE": -0.169}, "agreement": "The methods agree on the sign. They span 0.033, or 18% of their mean size.", "sites": [{"height_ang": -1.11, "segregation_energy_eV": {"r2SCAN": -0.202, "PBEsol": -0.193, "RPBE": -0.169}, "r2SCAN": {"without_the_guest": {"stacking": "hexagonal", "neighbours_ang": "9 Rh at 2.687, 3 Rh at 2.702", "bader_charge_e": -0.01}, "neighbours_ang": "9 Rh at 2.700, 3 Rh at 2.709", "move_off_the_site_ang": 0.02, "bader_charge_e": 1.62, "segregation_on_the_coarser_mesh_eV": -0.272}}, {"height_ang": -3.3, "segregation_energy_eV": {"r2SCAN": -0.093, "PBEsol": -0.071, "RPBE": -0.067}, "r2SCAN": {"without_the_guest": {"stacking": "cubic", "neighbours_ang": "6 Rh at 2.684, 6 Rh at 2.688", "bader_charge_e": 0.01}, "neighbours_ang": "6 Rh at 2.693, 3 Rh at 2.699, 3 Rh at 2.709", "move_off_the_site_ang": 0.0, "bader_charge_e": 1.62, "segregation_on_the_coarser_mesh_eV": -0.131}}, {"height_ang": -5.49, "segregation_energy_eV": {"r2SCAN": 0.023}, "r2SCAN": {"without_the_guest": {"stacking": "cubic", "neighbours_ang": "3 Rh at 2.683, 9 Rh at 2.688", "bader_charge_e": 0.0}, "neighbours_ang": "6 Rh at 2.697, 6 Rh at 2.706", "move_off_the_site_ang": 0.01, "bader_charge_e": 1.62, "segregation_on_the_coarser_mesh_eV": 0.005}}, {"height_ang": -9.88, "segregation_energy_eV": {"r2SCAN": -0.005}, "r2SCAN": {"without_the_guest": {"stacking": "cubic", "neighbours_ang": "12 Rh at 2.688", "bader_charge_e": 0.0}, "neighbours_ang": "6 Rh at 2.696, 6 Rh at 2.707", "move_off_the_site_ang": 0.0, "bader_charge_e": 1.61, "segregation_on_the_coarser_mesh_eV": -0.021}}, {"height_ang": 12.07, "role": "the reference", "stands_at_eV": 0.0, "r2SCAN": {"without_the_guest": {"stacking": "cubic", "neighbours_ang": "12 Rh at 2.688", "bader_charge_e": 0.0}, "neighbours_ang": "6 Rh at 2.697, 6 Rh at 2.706", "move_off_the_site_ang": 0.0, "bader_charge_e": 1.61}}], "change_in_the_fault's_energy_for_each_percent_of_those_sites_mJ_per_m2": {"about": "It's an estimate for dilute guests spread at random, with no segregation. One part sums the energies on the 6 atomic planes of Rh nearest the fault, and is uncertain by about 0.8, from the reference alone. The other is from the fault's own stress, as each per cent changes the lattice by +0.038%, taken as alike along all axes.", "r2SCAN": -14.5, "its_parts": {"from_the_sites": -13.9, "from_the_lattice": -0.6}}, "relaxation_volume_at_the_reference_from_the_cell's_pressure_r2SCAN_ang3": 1.6, "clean_fault_r2SCAN": {"energy_mJ_per_m2": 248, "expansion_along_the_normal_ang": 0.0, "volume_for_each_site_ang3": 13.73}, "perfect_crystal_r2SCAN": {"space_group": "Fm-3m (225)", "unstrained_cell_to_which_the_indices_refer": {"a_ang": 3.801, "b_ang": 3.801, "c_ang": 3.801, "alpha": 90.0, "beta": 90.0, "gamma": 90.0}, "bulk_modulus_at_fixed_shape_and_sites_GPa": 281}, "structures_r2SCAN": {"about": "The atoms are those nearest the guest, in Å from it, with z along the fault's normal.", "cell_ang": [[8.063, -4.655, 0.0], [0.0, 9.311, 0.0], [0.0, 0.0, 24.144]], "at_a_height_of_-1.11_ang": ["Mg 0.000 0.000 0.000", "Rh 1.358 0.784 2.194", "Rh 0.000 -1.569 2.194", "Rh -1.358 0.784 2.194", "Rh 1.346 2.341 -0.019", "Rh 2.701 -0.005 -0.019", "Rh -1.354 -2.336 -0.019", "Rh 1.354 -2.336 -0.019", "Rh -2.701 -0.005 -0.019", "Rh -1.346 2.341 -0.019", "Rh 1.348 0.778 -2.217", "Rh 0.000 -1.557 -2.217", "Rh -1.348 0.778 -2.217", "Rh -2.683 -1.549 2.186", "Rh 2.683 -1.549 2.186", "Rh 0.000 3.098 2.186", "Rh -2.677 -1.545 -2.204", "Rh 2.677 -1.545 -2.204", "Rh 0.000 3.091 -2.204", "Rh 0.000 0.000 4.361", "Rh 2.686 3.103 2.190", "Rh 4.030 0.775 2.190", "Rh -1.344 -3.878 2.190", "Rh 1.344 -3.878 2.190", "Rh -4.030 0.775 2.190", "Rh -2.686 3.103 2.190", "Rh 4.031 2.327 -0.018", "Rh 0.000 -4.654 -0.018", "Rh -4.031 2.327 -0.018", "Rh 2.688 3.101 -2.209"], "at_the_reference": ["Mg 0.000 0.000 0.000", "Rh 1.348 2.336 0.000", "Rh 2.697 0.000 0.000", "Rh -1.348 -2.336 0.000", "Rh 1.348 -2.336 0.000", "Rh -2.697 0.000 0.000", "Rh -1.348 2.336 0.000", "Rh 1.350 0.779 -2.211", "Rh -1.350 -0.779 2.211", "Rh 1.350 -0.779 2.211", "Rh 0.000 -1.559 -2.211", "Rh 0.000 1.559 2.211", "Rh -1.350 0.779 -2.211", "Rh 2.678 1.546 2.186", "Rh -2.678 -1.546 -2.186", "Rh 0.000 -3.092 2.186", "Rh 2.678 -1.546 -2.186", "Rh -2.678 1.546 2.186", "Rh 0.000 3.092 -2.186", "Rh 4.032 2.328 0.000", "Rh 0.000 4.655 0.000", "Rh 4.032 -2.328 0.000", "Rh -4.032 -0.780 2.195", "Rh 2.691 3.102 -2.195", "Rh -2.691 -3.102 2.195", "Rh 4.032 0.780 -2.195", "Rh -1.341 -3.881 -2.195", "Rh 2.691 -3.102 2.195", "Rh 1.341 -3.881 -2.195", "Rh 4.032 -0.780 2.195"]}, "run_times": ["r²SCAN relaxation of the perfect crystal, in the DFT code (1 atoms): 13 s on 8 vCPUs (AMD EPYC).", "r²SCAN relaxation of a fault, with single points of it and of the perfect crystal, in the DFT code (11 atoms): 267 s on 16 vCPUs (AMD EPYC).", "a search of a guest's sites and forms on the learned potential PET-MAD (132 atoms): 69 s on 16 vCPUs (AMD EPYC).", "r²SCAN runs of the wide cell without a guest, in the DFT code, 2 runs (132 atoms): 101 to 260 s each on 16 vCPUs (AMD EPYC).", "r²SCAN relaxation and single point of a guest at one site, in the DFT code, 5 runs (132 atoms): 1,022 to 2,470 s each on 16 vCPUs (AMD EPYC).", "PBEsol search for the perfect crystal's volume, in the DFT code (1 atoms): 7 s on 8 vCPUs (AMD EPYC).", "PBEsol single points on r²SCAN's structures, in the DFT code, 3 runs (132 atoms): 443 to 837 s each on 16 vCPUs (AMD EPYC).", "RPBE search for the perfect crystal's volume, in the DFT code (1 atoms): 8 s on 8 vCPUs (AMD EPYC).", "RPBE single points on r²SCAN's structures, in the DFT code, 3 runs (132 atoms): 474 to 974 s each on 16 vCPUs (AMD EPYC)."]}